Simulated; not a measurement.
{"formula": "Y4PdIn12", "space_group": "Im-3m", "property": "optical response and colour of a metal", "method": {"name": "r²SCAN", "program": "dft", "known_error": "In our tests on 21 metals, its reflectance near 633 nm missed the measured one by 4 percentage points in the median, but by 19 to 28 in copper, TiN and AuAl₂, and in an earlier test by 38 in VN."}, "notes": ["The spectrum is that of independent particles, without local fields or spin–orbit coupling. The free electrons' damping isn't calculated, but taken as 0.1 eV. The transitions between bands are smeared by 0.1 eV, and their lifetimes, which would smooth peaks and dips, are left out.", "A reflectance is a flat surface's at normal incidence, and the colour is that of its mirror reflection in daylight. They and ε are means over polarisations. The film is free-standing and has that mean ε, and the sunlight is AM1.5G. The sphere is far smaller than the wavelength, and a value for a range is a mean over photon energy. The dip is the lowest clear local minimum from 390 to 750 nm, and its place is only rough.", "The lowest plasmon is taken as the first energy at which ε₁ rises through zero with an ε₂ under 2, or under 5 if that zero is sharp. The strongest peak of energy loss can lie far higher. Over 8 eV ε₁ often grazes zero, so the plasmon can be many eV wide, and another zero could have counted. Its energy hasn't been tested against measurement."], "values": {"unscreened_plasma_energy_of_free_electrons_eV": 3.2, "lowest_plasmon_eV": 12.09, "interband_onset_eV": null, "reflectance_percent": {"450 nm": 66, "550 nm": 69, "633 nm": 68, "650 nm": 67}, "permittivity_at_633_nm": {"ε1": -12, "ε2": 31}, "dip_in_reflectance": {"wavelength_nm": 720, "reflectance_percent": 65}, "interband_ε2": {"0.5 eV": 107, "0.75 eV": 71, "1 eV": 59, "1.25 eV": 41, "1.5 eV": 34, "2 eV": 30, "3 eV": 12, "5 eV": 6.9}, "plasmonic_quality_−ε1/ε2_at_633_nm": 0.39, "colour_CIELAB": {"L*": 86, "a*": -1, "b*": 2, "C*": 3}, "sunlight_absorbed_by_an_opaque_piece_percent": 32, "daylight_through_a_10_nm_film_percent": 17, "absorption_of_a_small_sphere_in_water_um2_per_um3": {"400 to 700 nm": 13, "700 to 1350 nm": 3.6}, "mean_interband_ε2_from_800_to_2500_nm": 58}, "structure": {"cell": {"a": 9.357}, "sites": [["Y", "8c", 0.25, 0.25, 0.25], ["Pd", "2a", 0, 0, 0], ["In", "12d", 0.25, 0, 0.5], ["In", "12e", 0.2844, 0, 0]], "relaxed_in": "r²SCAN", "starting_structure": "a calculated one from the Alexandria database"}, "ground_state": {"method": "r²SCAN", "program": "dft", "energy_above_hull_meV_per_atom": 34, "magnetic_order": "none"}, "notes_on_the_results": {"notes": ["With the transitions between bands, the lowest plasmon lies at 12.09 eV, where the mean ε₁ rises through zero and ε₂, with the free electrons' part, is 0.26.", "The mean ε₂ of the transitions between bands is already over 1 at 0.3 eV, the lowest energy that is looked at, so no onset is given. A clear window, in which it stays under 1 just above the plasmon, is looked for only where the plasmon lies under 5 eV.", "The absorption of a small sphere of it in water has no strong, clear peak between 0.5 and 5 eV, but rises to 70 μm² per μm³ by 5 eV. The sphere's plasmon needs ε₁ near −3.5 and a small ε₂."]}, "run_times": {"this_property": ["r²SCAN single point with independent-particle optics (17 atoms, 6×6×6 k-mesh, 249 bands, k·p interpolation between the k-points): 4.8 min on 4 vCPUs (Intel Xeon)."]}}